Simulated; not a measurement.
{"material": "amorphous SiO₂/largely crystalline HfO₂ with an oxide layer of 75% Ge and 25% Sr", "family": "dipole layers between amorphous silica and largely crystalline hafnia", "design": {"dopant": "Ge", "codopant": "Sr", "share": 25}, "added_cations_1e14_per_cm2": {"Ge": 5.44, "Sr": 1.81}, "method": "Learned potentials made this structure. NEP89 quenched the two films, and PET-MAD relaxed them, and then, with every mass set to 25 u, melted the middle of the stack at 5000 K, held it at 3200 K for 4.5 ps, cooled it to 1400 K in 9 ps and then to 100 K, and relaxed it. r²SCAN in our DFT code at 500 eV (PAW, Γ point, dipole correction) then relaxed it for up to 12 steps, towards 0.12 eV/Å. Atoms tagged 0 stayed where the potentials put them, and those tagged 2 moved as one body. The undoped stacks' and crystalline oxides' values were calculated beforehand in our DFT code, with the same PAW files. A threshold shift is the vacuum step of a blank, which is the same stack with a layer of HfO₂, less this stack's.", "check_against_measurements": {"summary": "This method missed its check against measured shifts twice. At first, against the stack with no layer, only three of La, Al, Y, Mg and Sc had the right sign, where four were asked. The blank was brought in after that, and Ti, Ta, Sr and three lanthanides were tried, the last with Y standing in for them in the melt. Differences between layers were then 0.32 V off (root mean square), where 0.25 was allowed and predicting no change gives 0.44. Against the blank, ten of the 11 shifts were too negative, and two of the three measured as positive weren't reproduced. The most negative shift was about twice the largest reported for it, and for the four new elements with negative measured shifts, differences were no better than predicting none. So the check supports a large change's direction, and not its size. Most measured doses are unknown, and two values are inferred from abstracts. The other elements, and the gap, thickness and energy, are unchecked.", "properties": {"threshold shift": {"bar": "missed, with differences between layers 0.32 V off, where 0.25 was allowed and predicting no change gives 0.44, and two of three measured positive shifts not reproduced", "least_change_taken_as_resolved": "0.75 V"}}}, "limits": "There is no silicon channel, gate metal or fixed charge, and the layer was put at the interface by hand. The potentials have no explicit long-range electrostatics. PET-MAD's energies favour large dipoles more than r²SCAN's do, so it probably exaggerates differences between layers. The slab's free faces can set its gap. The melt's height is fixed by an assumed volume for each oxide, which the added thickness mostly repeats.", "zero_of_the_shifts": "The blank only adds HfO₂ to HfO₂, which should shift nothing, yet its vacuum step lies 0.26 ± 0.05 V from that of the stack with no layer, for an unknown cause. So the zero of these shifts is unsure by about that much, and those from the blank were mostly more negative than the measured ones.", "cells": 128, "threshold_shift_V": {"mean": -0.5, "standard_error": 0.07}, "added_thickness_angstrom": {"mean": 2.636, "standard_error": 0.025}, "slab_gap_r2SCAN_plus_HSE06_opening_eV": {"mean": 4.693, "standard_error": 0.04}, "energy_per_cation_from_crystalline_oxide_eV": {"mean": -0.176, "standard_error": 0.032}, "single_cells_shifts_V": [1.3, 0.42, -0.11, -0.45, -0.52, -0.75, -0.13, -0.83, -1.97, -1.18, 0.02, -0.29, 0.31, -0.35, -0.24, 0.28, -1.95, -1.78, -0.31, -0.3, -0.41, -1.59, -0.44, -0.38, -0.13, 0.12, -0.48, -1.02, -1.04, -0.5, -0.71, -1.48, -0.66, 1.56, 0.72, 0.06, -0.17, -1.01, -0.47, -1.18, -0.23, -1.08, -0.69, 0.65, -1.6, 1.05, -0.24, -0.32, -0.57, -1.65, -0.88, -0.04, -2.11, -0.8, 1.17, 0.06, -1.1, -0.41, 0.33, -0.27, 0.35, 0.68, -0.22, -1.23, -0.44, -0.96, 0.29, -1.15, -1.03, -0.24, -1.14, 0.2, 1.7, -0.66, -0.78, -1.82, 0.12, 0.13, -1.17, 0.2, -0.08, 0.77, -0.56, 0.03, 0.59, -1.21, -0.55, -0.68, -2.13, -0.8, -0.3, -1.08, -0.23, -1.74, -0.08, -0.78, -1.7, 0.62, -1.16, -0.8, -1.06, -1.34, 0.54, -0.31, 0.19, -0.06, -1.64, -0.5, -0.44, 0.1, -0.66, -1.03, -1.94, -1.46, -1.87, -0.68, -0.01, -0.6, -2.32, -1.23, -0.04, 0.54, 0.58, -0.68, 0.23, -1.31, -0.43, -0.8], "report": "Means over 128 cells, each ± its standard error. Learned potentials melted, quenched and relaxed them, and r²SCAN relaxed their middles further.\nThreshold shift from the blank: −0.50 ± 0.07 V. Single cells scatter by 0.79 V, with quartiles of −1.04, −0.46 and −0.00 V.\nThat is a dipole of −0.18 ± 0.03 D for each added cation, counted positive where the hafnia's side is positive.\nFrom the stack with no layer, the shift would be −0.24 ± 0.07 V. The check against measurements didn't settle which zero is better.\nFormal ionic charges on the same atoms, with no electronic screening, would give −1.19 ± 0.32 V from the blank.\nIn 4 of the cells, HSE06 at fixed atoms moves the shift by +0.00 ± 0.01 V. That isn't included.\nNo measured shift was compared for Ge.\nMeasured with Sr alone, in other stacks: the most negative of five caps of unknown dose (Kirsch et al., Applied Physics Letters, 2008), whose shifts were 0.25 to 0.6 V in size (Sivasubramani et al., VLSI Symposium 2007).\nGe: effective coordination number 4.1, with Ge–O bonds of 1.77 Å. Of its oxygens, 29% also bind Si and 55% Hf. Its depths have a standard deviation of 1.9 Å.\nSr: effective coordination number 5.2, with Sr–O bonds of 2.54 Å. Of its oxygens, 40% also bind Si and 55% Hf. Its depths have a standard deviation of 1.6 Å.\nAgainst the stack with no layer, Si–O–Si bridges change by −0.8 ± 0.2 a cell, and oxygens on just one Si by +1.7 ± 0.4. Against the blank, whose HfO₂ itself opens about two bridges, they change by +1.2 ± 0.2 and −2.4 ± 0.3.\nCells with an O–O bond: 1.\nThickness added to the stack with no layer: +2.64 ± 0.02 Å. The melt was held 2.55 Å taller, by an assumed 35.2 Å³ for each added cation with its oxygen, so this thickness mostly repeats an input.\nGap of the whole slab: 4.69 ± 0.04 eV, against 5.09 in the blank. It is r²SCAN's mean of 3.59 eV, plus the 1.10 eV that HSE06 adds in 4 of the cells.\nIn r²SCAN the highest filled state lies 94% on O, with 28% in the two unmelted outer layers. In r²SCAN the lowest empty state lies 57% on O, 19% on Ge, 18% on Hf, with 19% in the two unmelted outer layers. A state's shares are as our DFT code divides it among the atoms, and another division would give other shares.\nEnergy to take in a cation from GeO₂ (space group 136, relaxed in r²SCAN in VASP) and SrO (space group 225, relaxed in r²SCAN in VASP): −0.18 ± 0.03 eV. It includes what the fast quench leaves in the glass.\nr²SCAN's root mean square force on the melted atoms was 0.19 eV/Å before it relaxed them. The largest force left in a cell has a median of 0.10 eV/Å, and is at most 2.71.", "run_times": ["melt and quench of 2 cells with the learned potential PET-MAD, 64 runs (166 atoms): 2,012 to 7,295 s each on 4 vCPUs (AMD EPYC, Intel Xeon).", "r²SCAN relaxation in our DFT code, 128 runs (166 atoms): 103 to 1,021 s each on 16 vCPUs (AMD EPYC, Intel Xeon).", "HSE06 single point in our DFT code, 4 runs (166 atoms): 735 to 802 s each on 16 vCPUs (AMD EPYC, Intel Xeon)."]}